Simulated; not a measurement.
{"formula": "CoRuF6", "space_group": "R-3", "property": "dielectric response", "method": {"name": "r²SCAN+U (U = 2.3 eV on Co) finite displacements for the vibrations and the Born charges, by forces and Berry phases, and HSE06 perturbation theory for the electronic permittivity, at 0 K, in its magnetic order and averaged over that order's domains", "program": "dft", "known_error": "In our tests of this method on magnetic insulators in which HSE06 gave a value, most of them with a U, the electronic permittivity was typically 5% from the measured one (12 crystals, whose mean errors reached 10%), and the static one typically 7% (15, many measured at room temperature, whose mean errors reached 21%), but no tested crystal had a moment on a 4d or 5d metal."}, "notes": ["Perturbation theory here doesn't take r²SCAN with spin, so the electronic permittivity is HSE06's, on the same structure.", "The indices and the reflectance, at normal incidence, hold well below the gap and above the vibrations, and the polarisability is by Clausius and Mossotti's relation. A single permittivity is a mean over directions, and the single index and the reflectance follow from the mean electronic permittivity. The principal indices are listed lowest first, and the birefringence is their spread.", "Tensors have x along a and y in the plane of a and b, and a Born tensor is that of the atom at its site's listed position, with a row for each direction of the field.", "The listed frequencies are harmonic, at Γ and transverse, with each degenerate set given once. Stability away from Γ wasn't calculated.", "The remaining notes are on the crystal's structure and ground state.", "r²SCAN+U can choose the wrong magnetic order, or give one to a crystal that really has none."], "caution": "Some of these results are doubtful; see the notes after them.", "structure": {"cell": {"a": 5.019, "c": 13.707}, "sites": [["Co", "3a", 0, 0, 0], ["Ru", "3b", 0, 0, 0.5], ["F", "18f", 0.0125, 0.3645, 0.2487]], "relaxed_in": "r²SCAN+U (U = 2.3 eV on Co)", "starting_structure": "a calculated one, made by putting other elements into a structure from the Materials Project or the Crystallography Open Database and relaxing it with the learned potential PET-OMat"}, "values": {"static_permittivity": 5.5, "electronic_permittivity": 2.86, "ionic_permittivity": 2.64, "refractive_index": 1.69, "principal_refractive_indices": [1.678, 1.678, 1.713], "birefringence": 0.035, "reflectance_below_the_gap": 0.066, "electronic_polarisability_Å3_per_formula_unit": 9.09, "static_permittivity_tensor": [[5.1, 0, 0], [0, 5.1, 0], [0, 0, 6.29]], "electronic_permittivity_tensor": [[2.82, 0, 0], [0, 2.82, 0], [0, 0, 2.94]], "born_charges_e": [{"site": "Co", "mean": 2.53, "tensor": [[2.4, -0.47, 0], [0.47, 2.4, 0], [0, 0, 2.8]]}, {"site": "Ru", "mean": 4.14, "tensor": [[4.1, 0.41, 0], [-0.41, 4.1, 0], [0, 0, 4.21]]}, {"site": "F", "mean": -1.11, "tensor": [[-1.13, -0.53, 0.65], [-0.55, -1.03, 0.57], [0.65, 0.57, -1.17]]}], "infrared_active_frequencies_cm-1": [185, 187, 228, 259, 342, 360, 552, 558], "permittivity_that_each_adds": [0.37, 0.56, 0.17, 0.06, 0.09, 0.23, 0.75, 0.41], "other_optical_frequencies_cm-1": [140, 229, 253, 271, 431, 614], "highest_polar_longitudinal_frequency_cm-1": 673}, "ground_state": {"method": "r²SCAN+U", "program": "dft", "energy_above_hull_meV_per_atom": 0, "magnetic_order": "antiferromagnetic"}, "notes_on_the_results": {"notes": ["Of the 2.64 that the ions add to the mean permittivity, 0.75 comes from the vibration at 552 cm⁻¹ (kinetic energy 76% F and 24% Ru), 0.56 from that at 187 cm⁻¹ (55% Co and 43% F) and 0.41 from that at 558 cm⁻¹ (73% F and 27% Ru). The lowest vibration that adds 0.1 or more is at 185 cm⁻¹ (84% F and 16% Co), and adds 0.37. The polar vibrations' mean frequency, weighted by what each adds and taken over inverse squares, is 265 cm⁻¹.", "The lowest optical vibration's kinetic energy is 100% F, and the highest one's 100% F.", "Where the gap without exact exchange is narrow or closed, as it is here, HSE06's electronic permittivity can be far off.", "Whether it has a gap depends on its magnetic state, since it is a metal in at least one other that was tried.", "The structure's symmetry forbids piezoelectricity.", "A comparison in PBEsol, with a U of 3.32 eV on Co and 3.5 eV on Ru, on the crystal relaxed again, gave no result. The electrons, or their response, did not reach self-consistency. That relaxation, and any run in PBEsol with phonons or Berry phases, count in this record's times, but not in its values.", "The remaining notes are on the crystal's structure and ground state.", "In its magnetic order, a distortion strains the crystal by up to 0.5% and shifts atoms by up to 0.03 Å, which is averaged out in the structure that is given.", "The crystal has moments on Ru, which has no U, and in our tests on such compounds the gap in r²SCAN+U was typically a third of HSE06's.", "The ground state leaves out spin–orbit coupling, which is strong on Ru, and can change or remove the moments, and with them the order and any gap."]}, "run_times": {"this_property": ["r²SCAN+U finite-difference Γ-point phonons with their ground state (16 atoms, 200 k-points, spin-polarised): 14 min on 16 vCPUs (AMD EPYC).", "r²SCAN+U single point with Berry-phase polarisation, 25 runs (16 atoms, 280 k-points, spin-polarised): 29 to 95 s each on 16 vCPUs (AMD EPYC), summing to 31 min.", "HSE06 single point (16 atoms, 48 k-points, spin-polarised): 15 min on 16 vCPUs (AMD EPYC).", "HSE06 DFPT permittivity and Born charges with their ground state (16 atoms, 48 k-points, further k-points of its own for the field's response, spin-polarised): 7.0 min on 32 vCPUs (AMD EPYC).", "PBEsol+U single point, 4 runs (16 atoms, spin-polarised): from 8 s (24 k-points, light settings) to 14 s (54 k-points) on 4 vCPUs (AMD EPYC), summing to 46 s.", "PBEsol+U single point (16 atoms, 200 k-points, spin-polarised): 17 s on 16 vCPUs (AMD EPYC).", "PBEsol+U search for the lowest filling of the orbitals, 2 runs (16 atoms, 18 k-points, spin-polarised, light settings): 10 s to 4.0 min each on 4 vCPUs (AMD EPYC).", "PBEsol+U relaxation (16 atoms, 54 k-points, spin-polarised, 8 steps): 20 s on 16 vCPUs (AMD EPYC).", "PBEsol+U single point with band energies, 2 runs (16 atoms, 200 k-points, spin-polarised): 14 s (bands at 22 k-points) and 23 s (bands at 133 k-points) on 16 vCPUs (AMD EPYC).", "PBEsol+U DFPT Γ-point phonons, permittivity and Born charges with their ground state, with its SCF unconverged, 2 runs (16 atoms, 72 k-points, spin-polarised): 21 to 43 min each on 16 vCPUs (AMD EPYC).", "Together these used 38 vCPU-hours."]}}